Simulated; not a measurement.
{"formula": "PdCuAs", "space_group": "I4mm", "property": "electric field gradients and quadrupole couplings", "method": {"name": "r²SCAN", "program": "dft", "known_error": "In our tests on 74 crystals, 83 quadrupole couplings of various elements lay typically 10% from the measured ones, and within 25% four times in five, though small ones can be far off."}, "notes": ["The gradients are for atoms at rest. Vzz is the tensor's principal value of largest size. A coupling is the size of eQVzz/h, for the isotope's tabulated quadrupole moment Q (Stone, IAEA, INDC(NDS)-0833, 2021)."], "caution": "Some of these results are doubtful; see the notes after them.", "values": {"sites": {"Pd": {"Vzz_1e21_V_per_m2": null}, "Cu": {"Vzz_1e21_V_per_m2": -1.14, "asymmetry": 0.0, "Vzz_axis": "along c (along its bonds to As and Pd)", "isotope": "63Cu", "quadrupole_coupling_size_MHz": 6.05, "highest_NQR_line_MHz": 3.02}, "As": {"Vzz_1e21_V_per_m2": -6.17, "asymmetry": 0.0, "isotope": "75As", "quadrupole_coupling_size_MHz": 46.4, "highest_NQR_line_MHz": 23.2}}}, "structure": {"cell": {"a": 3.372, "c": 7.711}, "sites": [["Pd", "2a", 0, 0, 0], ["Cu", "2a", 0, 0, 0.3385], ["As", "2a", 0, 0, 0.6587]], "relaxed_in": "r²SCAN", "starting_structure": "a calculated one from the Alexandria database"}, "ground_state": {"method": "r²SCAN", "program": "dft", "energy_above_hull_meV_per_atom": 131, "magnetic_order": "none"}, "notes_on_the_results": {"notes": ["In 10²¹ V/m², Vzz comes out as −2.88 (asymmetry 0.00) at Pd. That isn't given as a value, since it's what is left of large parts that cancel, on which our codes have disagreed.", "By Löwdin's projections, Cu's d orbitals hold 9.76 electrons, and dxy + dx²−y² − (dxz + dyz)/2 − dz² is +0.04, with z along the axis of Vzz. These counts move charge from anions to cations, so they compare only between sites with like neighbours, and to about 0.03 electron. A positive imbalance makes Vzz more positive, but uneven p orbitals, which aren't counted, often outweigh it.", "At As, a coarser mesh of k-points may change the gradient by up to a quarter, or by 0.04 × 10²¹ V/m² where it is small."]}, "run_times": {"this_property": ["r²SCAN single point with electric field gradients (3 atoms, 23,328 k-points): 24 s on 16 vCPUs (Intel Xeon).", "r²SCAN single point with electric field gradients (3 atoms, 9,216 k-points): 23 s on 4 vCPUs (AMD EPYC).", "r²SCAN single point (3 atoms, 4,800 k-points): 61 s on 4 vCPUs (Intel Xeon).", "Together these used 12 vCPU-minutes."]}}